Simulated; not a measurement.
{"formula": "FeGeOSe", "space_group": "Pca2_1", "property": "altermagnetism and spin splitting", "method": {"name": "r²SCAN+rVV10", "program": "dft", "known_error": "Its classing of a given order agreed with a second analysis for all 137 antiferromagnets in our tests, so it is as sure as the calculated order and structure."}, "notes": ["The remaining notes are on the crystal's structure and ground state.", "Without a U, the gap in r²SCAN+rVV10 of a compound with moments on an open d shell can be several times too narrow.", "r²SCAN+rVV10 can choose the wrong magnetic order, or give one to a crystal that really has none."], "caution": "The crystal's structure or ground state is in some doubt; see the notes after the results.", "structure": {"cell": {"a": 5.726, "b": 8.923, "c": 5.711}, "sites": [["Fe", "4a", 0.0874, 0.049, 0], ["Ge", "4a", -0.0034, 0.6829, 0.1286], ["O", "4a", 0.0878, 0.0997, 0.6708], ["Se", "4a", 0.0656, 0.7166, 0.6871]], "relaxed_in": "r²SCAN+rVV10", "starting_structure": "a calculated one from the Open Quantum Materials Database"}, "values": {"is_altermagnet": false, "largest_spin_moment_within_a_sphere_μB": 3.14, "best_other_order_less_best_altermagnet_meV_per_magnetic_atom": -1.1}, "ground_state": {"method": "r²SCAN+rVV10", "program": "dft", "energy_above_hull_meV_per_atom": 224, "magnetic_order": "antiferromagnetic"}, "notes_on_the_results": {"notes": ["In the calculated order, spins are parallel out to 2.99 Å, and opposed in all of the Fe–Fe pairs at 3.15 Å and in all at 3.41 Å. The real crystal's pattern can be another.", "It isn't an altermagnet, since a translation takes one spin's atoms to the other's, which makes the two spins' bands the same at every k-point. Of the orders that were searched, the best altermagnet lies 1.1 meV per Fe higher. That compares the best order of each sort on the structure and k-points of the search's rougher runs, and so leaves out what each gains by relaxing. The two oppose about the same shares of the near pairs of spins, so a list of orders by those shares may show them as one.", "The remaining notes are on the crystal's structure and ground state.", "The crystal's relaxation moved far from the starting structure."]}}